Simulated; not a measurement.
{"formula": "BaPtP2O7", "space_group": "Pnma", "property": "spin–orbit splittings at the band edges", "method": {"name": "r²SCAN with spin–orbit coupling", "program": "dft", "known_error": "In our tests on 11 semiconductors with no atom heavier than tellurium, r²SCAN's split-off energies were typically 5% under the measured ones (in Carrier and Wei, arXiv:cond-mat/0403409), while its gaps are usually too narrow, and its spin splittings have had only one test against measurement (Sakano et al., arXiv:1205.3005)."}, "notes": ["The bands, and so the gap, were made self-consistent with spin–orbit coupling, with no atom moved.", "The crystal has an inversion, which with time reversal keeps every level twofold, so no band's spins are split.", "Coordinates of k are in the reciprocal axes of the conventional cell.", "The remaining notes are on the crystal's structure and ground state.", "In our tests on compounds of Rh, Ir, Pd, Pt or Au with oxygen or a halogen, the gap in r²SCAN was typically 30 to 50% narrower than HSE06's, which may itself be too wide."], "values": {"r²SCAN_gap_without_the_coupling_eV": 1.28, "r²SCAN_gap_with_the_coupling_eV": 1.27, "valence_top_at": "Γ", "conduction_bottom_at": "zone-boundary point k = (0.5, 0, 0.5)", "valence_spin_splitting_meV": 0, "valence_spin_splitting_coefficient_α_eV_Å": 0, "conduction_spin_splitting_meV": 0, "conduction_spin_splitting_coefficient_α_eV_Å": 0}, "structure": {"cell": {"a": 13.888, "b": 6.203, "c": 7.532}, "sites": [["Ba", "4c", 0.2386, 0.25, 0.2508], ["Pt", "4a", 0, 0, 0], ["P", "4c", 0.1205, 0.25, 0.7259], ["P", "4c", 0.4149, 0.25, 0.8164], ["O", "4c", 0.0239, 0.25, 0.6077], ["O", "4c", 0.2051, 0.25, 0.6046], ["O", "4c", 0.3451, 0.25, 0.9652], ["O", "8d", 0.0931, 0.5424, 0.2043], ["O", "8d", 0.1177, 0.0445, 0.8423]], "relaxed_in": "r²SCAN", "starting_structure": "a guess, made by putting other elements into another crystal's structure, and relaxing or resizing it with learned potentials"}, "ground_state": {"method": "r²SCAN", "program": "dft", "energy_above_hull_meV_per_atom": 0, "magnetic_order": "none"}, "notes_on_the_results": {"notes": ["Without the coupling, neither edge is a threefold level that lies clear of the other bands, so no split-off energy is given."]}, "run_times": {"this_property": ["r²SCAN+SOC single point with band energies (44 atoms, 18 k-points, with a search for the band edges over many further k-points): 46 s on 16 vCPUs (AMD EPYC)."]}}